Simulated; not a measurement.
{"formula": "Y5AgTe4", "space_group": "I4/m", "property": "surface energy and work function", "of": {"face": "(1 0 1)", "termination": "half a plane of Y, with Te at 0.48 Å and Y at 1.12 Å beneath it as cut"}, "method": {"name": "r²SCAN+rVV10 on a slab", "program": "dft", "known_error": "In our r²SCAN tests, work functions were 0.2 eV too low on average and up to 0.7 (37 faces of 16 crystals), and five elements' mean surface energies within 21% of measurement; compounds' are untested."}, "notes": ["The surface stress is rough: in our test on one face of a metal, it went from 0.8 to 1.9 N/m with the mesh and the thickness.", "The cut leaves half of one plane on each side, and a face that ends in a whole plane can have very different values.", "The cut breaks 14.5 Y–Te (3.08 to 3.12 Å) and 1.8 Ag–Y (3.07 Å) bonds per nm², for the two new faces together.", "The slab is bare and stoichiometric. A learned potential (PET-OMat) chose its cut and starting positions, from which r²SCAN+rVV10 relaxed it. A reconstruction may have been missed, and no other thickness was tried.", "The values leave out spin–orbit coupling."], "structure": {"cell": {"a": 9.637, "c": 6.136}, "sites": [["Ag", "2a", 0, 0, 0], ["Y", "2b", 0, 0, 0.5], ["Y", "8h", 0.0985, 0.2833, 0], ["Te", "8h", 0.1945, 0.5923, 0]], "relaxed_in": "r²SCAN+rVV10", "starting_structure": "a calculated one from the Alexandria database", "slab": {"atoms": 60, "thickness_A": 15.5, "surface_cell": {"a": 7.47, "b": 14.95, "gamma": 99.7}}}, "values": {"surface_energy_J_per_m2": 1.03, "work_function_eV": 3.26, "tensile_surface_stress_averaged_over_directions_N_per_m": 0.4, "outer_atoms_move_out_from_slab_middle_A": {"Y": -0.53}}, "ground_state": {"method": "r²SCAN+rVV10", "program": "dft", "energy_above_hull_meV_per_atom": 21, "magnetic_order": "none"}, "notes_on_the_results": {"notes": ["Another cut of this face gives 1.03 J/m², as the mean of its two sides.", "Another cut of this face gives 1.05 J/m², as the mean of its two sides."]}, "run_times": {"this_property": ["The learned potential PET-OMat, first guess at the structure, which DFT may not use (10 atoms): 11 s on 4 vCPUs (Intel Xeon).", "The learned potential PET-OMat, screening and relaxations of candidate slabs, 3 runs (at most 112 atoms): from 38 s (1 face) to 3.3 min (14 faces) on 16 vCPUs, summing to 4.7 min.", "r²SCAN+rVV10 relaxation in a fixed cell, 5 runs (cell with vacuum): from 41 s (20 atoms, 36 k-points, 4 steps) to 5.3 min (60 atoms, 15 k-points, 6 steps) on 16 vCPUs (Intel Xeon), summing to 13 min.", "r²SCAN+rVV10 single point, 9 runs: from 44 s (20 atoms, 81 k-points, cell with vacuum) to 6.0 min (60 atoms, 32 k-points, cell with vacuum) on 16 vCPUs, summing to 21 min.", "Together these used 10 vCPU-hours.", "These runs were for 5 cuts of its faces together."]}}